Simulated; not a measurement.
{"formula": "SrCa7Mn7TiO23", "space_group": "P1", "property": "magnetic moments under pressure", "method": {"name": "r²SCAN+U (U = 1.7 eV on Mn and 1.4 eV on Ti), from cells of slightly less and more volume with the shape and atoms relaxed, at 0 K", "program": "dft", "known_error": "In our tests of r²SCAN on three strongly magnetic metals, the net moment's fall with pressure was within 12% of the measured one in two of them, but three times too small in YFe₂, and in 29 crystals whose d ln m/d ln V was 1 or more, another meta-GGA found no magnetic order in half, and typically differed by a factor of two in the rest."}, "notes": ["The remaining notes are on the crystal's structure and ground state.", "r²SCAN+U can choose the wrong magnetic order, or give one to a crystal that really has none."], "caution": "The crystal's structure or ground state is in some doubt; see the notes after the results.", "structure": {"cell": {"a": 7.507, "b": 7.543, "c": 7.571, "alpha": 89.95, "beta": 89.96, "gamma": 89.52}, "sites": [["Sr", "1a", 0, 0, 0], ["Ca", "1a", 0.0164, 0.5156, 0.4902], ["Ca", "1a", 0.0229, 0.027, 0.4962], ["Ca", "1a", 0.4955, 0.4844, 0.0005], ["Ca", "1a", 0.5163, 0.0015, 0.0007], ["Ca", "1a", 0.5253, 0.0346, 0.4964], ["Ca", "1a", 0.5498, 0.5076, 0.4955], ["Ca", "1a", 0.9876, 0.4733, 0.9983], ["Mn", "1a", 0.2613, 0.2579, 0.7512], ["Mn", "1a", 0.2612, 0.2594, 0.2476], ["Mn", "1a", 0.2641, 0.7529, 0.2518], ["Mn", "1a", 0.7594, 0.7565, 0.2469], ["Mn", "1a", 0.7595, 0.2567, 0.249], ["Mn", "1a", 0.7598, 0.2568, 0.7469], ["Mn", "1a", 0.7619, 0.7561, 0.7498], ["Ti", "1a", 0.2704, 0.7459, 0.7246], ["O", "1a", 0.0101, 0.2299, 0.2238], ["O", "1a", 0.0107, 0.2283, 0.775], ["O", "1a", 0.0119, 0.7876, 0.7147], ["O", "1a", 0.0116, 0.7894, 0.2885], ["O", "1a", 0.2247, 0.2834, 0.4996], ["O", "1a", 0.2246, 0.5091, 0.1981], ["O", "1a", 0.2281, 0.508, 0.8005], ["O", "1a", 0.2916, 0.0042, 0.7286], ["O", "1a", 0.2939, 0.0046, 0.2748], ["O", "1a", 0.2974, 0.2226, 0.9991], ["O", "1a", 0.3039, 0.6961, 0.5025], ["O", "1a", 0.5092, 0.293, 0.2799], ["O", "1a", 0.5092, 0.2937, 0.7158], ["O", "1a", 0.5093, 0.7276, 0.191], ["O", "1a", 0.5111, 0.7273, 0.8018], ["O", "1a", 0.7098, 0.7807, 0.4982], ["O", "1a", 0.7256, 0.0065, 0.7765], ["O", "1a", 0.7266, 0.0072, 0.2209], ["O", "1a", 0.7333, 0.2848, 0.998], ["O", "1a", 0.7828, 0.2237, 0.498], ["O", "1a", 0.7915, 0.507, 0.2798], ["O", "1a", 0.7947, 0.5072, 0.713], ["O", "1a", 0.8115, 0.7278, 0.9983]], "relaxed_in": "r²SCAN+U (U = 1.7 eV on Mn and 1.4 eV on Ti)", "starting_structure": "a calculated one from the Materials Project"}, "values": {"log_moment_slope_with_log_volume": 0.5, "hydrostatic_bulk_modulus_GPa": 168}, "ground_state": {"method": "r²SCAN+U", "program": "dft", "energy_above_hull_meV_per_atom": 46, "magnetic_order": "ferromagnetic", "kind_of_order_is_decided_in_this_method": false}, "notes_on_the_results": {"notes": ["With 2% less and more volume (steps of 0.02 in ln V), and the shape and atoms relaxed, in the same magnetic order, the pressure changes by +3.53 and −3.20 GPa, which is a bulk modulus of 168 GPa. Each 1% of volume changes a by 0.31%, b by 0.29% and c by 0.40%, and the angles too.", "The integral of the spin density's size, which is 0.66 μB per atom, changes by −0.95% when squeezed and by +1.07% when stretched, so d ln m/d ln V is 0.50. The net moment doesn't change.", "The remaining notes are on the crystal's structure and ground state.", "The crystal's relaxation began in space group Cm with 39 atoms in the primitive cell, and didn't keep that symmetry.", "The magnetic order is undecided, since the lowest states are too close to rank with confidence.", "The ground state's Fermi level lies about 0.6 eV above a gap of about 0.4 eV, with 1 electron between them for every 39 atoms.", "The crystal comes out as a metal with its U, which suits insulators: a U favours moments, and an order of charges or orbitals that would open a gap can be missed."]}, "run_times": {"this_property": ["r²SCAN+U relaxation in a fixed cell, 11 runs (39 atoms, 200 k-points, spin-polarised): from 6.6 min (1 step) to 21 min (4 steps) on 16 vCPUs (Intel Xeon), summing to 2.7 h."]}}